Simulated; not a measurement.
{"formula": "RbKTe2", "space_group": "P-62m", "property": "relaxed structure and formation energy", "method": {"name": "r²SCAN+rVV10", "program": "dft"}, "notes": ["A learned potential took the relaxation's first steps, and DFT finished it. No distortion of lower symmetry was looked for, except any that an order of spins or orbitals brings, so the crystal may be unstable against one.", "The values with spin–orbit coupling rest on a further run, with no atom moved. All the others leave it out.", "The hull is built from a list of measured and predicted phases of these elements, in the same method. Most of those were relaxed by a learned potential and then loosely by DFT, which in a few left the potential's cell as it was.", "A label such as Te1 counts that element's sites, in the structure's order.", "The formation energy is relative to bcc Rb, bcc K and trigonal Te.", "Without spin–orbit coupling, a narrow gap in r²SCAN+rVV10 of a compound of Sb, Te, Hg or Tl can be too wide as well as too narrow.", "With spin–orbit coupling a gap in r²SCAN+rVV10 is usually too narrow, so it needn't be nearer the real one than the gap without."], "caution": "Some of these results are doubtful; see the notes after them.", "structure": {"cell": {"a": 9.736, "c": 6.492}, "sites": [["Rb", "3f", 0.3194, 0, 0], ["K", "3g", 0.655, 0, 0.5], ["Te", "2e", 0, 0, 0.2859], ["Te", "4h", "1/3", "2/3", 0.2178]], "relaxed_in": "r²SCAN+rVV10", "before_relaxation": {"source": "a calculated one from the Open Quantum Materials Database", "space_group": "P-62m", "cell": {"a": 9.924, "c": 6.505}, "sites": [["Rb", "3f", 0.3219, 0, 0], ["K", "3g", 0.6554, 0, 0.5], ["Te", "2e", 0, 0, 0.2835], ["Te", "4h", "1/3", "2/3", 0.2195]]}}, "values": {"formation_energy_eV_per_atom": -0.986, "energy_above_hull_meV_per_atom": 37, "cohesive_energy_eV_per_atom": 2.68, "band_gap_eV": 0.54, "gap_is_direct": false, "least_direct_gap_eV": 1.22, "density_g_per_cm3": 3.55, "volume_Å3_per_atom": 44.41, "magnetic_order": "none", "formation_energy_with_spin_orbit_eV_per_atom": -0.982, "band_gap_with_spin_orbit_eV": 0.31, "least_direct_gap_with_spin_orbit_eV": 1.03, "dimensions_of_bonding": 3, "is_polar": false, "nearest_neighbours_Å": {"Te–Te": 2.78, "Rb–Te": 3.6, "K–Te": 3.64}, "neighbours": {"Rb": "6 Te (4 at 3.60 and 2 at 3.62 Å)", "K": "6 Te (2 at 3.64 and 4 at 3.68 Å)", "Te1": "1 Te at 2.78 Å, 3 Rb at 3.62 Å and 3 K at 3.64 Å", "Te2": "1 Te at 2.83 Å, 3 Rb at 3.60 Å and 3 K at 3.68 Å"}, "lowest_mixture_of_other_formulas": [{"formula": "K2Te2", "space_group": "Pbam", "share_of_atoms": 0.5, "formation_energy_eV_per_atom": -1.014, "structure_is_by_analogy": true}, {"formula": "Rb2Te2", "space_group": "Pbam", "share_of_atoms": 0.5, "formation_energy_eV_per_atom": -1.033, "structure_is_from": "the Materials Project"}], "energy_above_that_mixture_meV_per_atom": 37}, "notes_on_the_results": {"notes": ["With a gap as narrow as this crystal's, r²SCAN+rVV10 can put the wrong valley lowest, as it does in Ge.", "Another structure of this formula, one from OQMD in space group P-62m too but with its atoms arranged differently, lies 9 meV per atom below the crystal. That structure has a formation energy of −0.995 eV per atom and 45.0 Å³ per atom, and is listed with 12 atoms in its primitive cell. On its own mesh of k-points, that structure's gap is 0.7 eV in r²SCAN+rVV10 (a full calculation, which looks between those k-points, may find it up to 1 eV narrower, or closed).", "No moments survive from a start with parallel spins.", "The band gap is indirect, from Γ to A. The least direct gap lies at A."], "on_the_method": {"known_error": "On compounds with a large volume per atom in our tests, it missed measured formation enthalpies by 0.06 eV per atom and volumes by 1.7% on average. Its competing phases and elements may have used any of our builds. Put on one zero, their energies agreed within 0.13 meV per atom in nine of ten, but about one magnetic run in fifty ended in another state."}}, "run_times": {"relaxation_and_ground_state": ["The learned potential PET-MAD, first guess at the structure, which DFT may not use (12 atoms): 12 s on 4 vCPUs (AMD EPYC).", "r²SCAN+rVV10 single point, 2 runs (12 atoms, 36 k-points): 24 s and 72 s (spin-polarised) on 4 vCPUs (Intel Xeon).", "r²SCAN+rVV10 relaxation, 2 runs (12 atoms): 19 s (96 k-points, 5 steps) and 28 s (45 k-points, 7 steps) on 16 vCPUs (Intel Xeon).", "r²SCAN+rVV10 single point with band energies (12 atoms, 80 k-points, bands at 47 k-points): 28 s on 16 vCPUs (Intel Xeon).", "r²SCAN+rVV10 single point with band energies (12 atoms, 80 k-points, bands at 12 k-points): 38 s on 4 vCPUs (Intel Xeon).", "r²SCAN+rVV10+SOC single point with band energies, 2 runs (12 atoms, 36 k-points): 23 s (bands at 9 k-points) and 29 s (with a search for the band edges over many further k-points) on 16 vCPUs (Intel Xeon).", "Together these used 44 vCPU-minutes."]}}